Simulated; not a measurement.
{"formula": "C13H15Cl4N3O2Sn", "space_group": "P-1", "property": "relaxed structure and formation energy", "method": {"name": "r²SCAN+rVV10", "program": "dft", "known_error": "On molecular and organic crystals with hydrogen in our tests, none with a Hubbard U, it put 14 formation energies 0.1 eV per atom below their measured enthalpies, and made volumes 5% too small, on average. Its competing phases and elements may have used any of our builds. Put on one zero, their energies agreed within 0.13 meV per atom in nine of ten, but about one magnetic run in fifty ended in another state."}, "notes": ["The values with spin–orbit coupling rest on a further run, with no atom moved. All the others leave it out.", "The hull is built from a list of measured and predicted phases of these elements, in the same method. Most of those were relaxed by a learned potential and then loosely by DFT, which in a few left the potential's cell as it was.", "The formation energy leaves out zero-point energy, which matters with so much hydrogen, and in our tests those of compounds rich in N–H bonds lay 0.06 to 0.19 eV per atom below their measured enthalpies.", "The cohesive energy is relative to free atoms, and not to free molecules.", "An organic compound can lie far above the hull and still keep, since its bonds change only over high barriers.", "The groups are judged by their atoms' distances, and leave out bonds to metals.", "A label such as N1 counts that element's sites, in the structure's order.", "Our list of phases has no other structure of this formula, so none was compared.", "In a crystal of molecules, the gap in r²SCAN+rVV10 was typically 35 to 45% narrower than by G₀W₀ in our tests."], "values": {"formation_energy_eV_per_atom": -0.354, "energy_above_hull_meV_per_atom": 200, "cohesive_energy_eV_per_atom": 4.67, "band_gap_eV": 2.54, "gap_is_direct": true, "least_direct_gap_eV": 2.54, "density_g_per_cm3": 1.94, "volume_Å3_per_atom": 11.41, "magnetic_order": "none", "formation_energy_with_spin_orbit_eV_per_atom": -0.354, "band_gap_with_spin_orbit_eV": 2.54, "least_direct_gap_with_spin_orbit_eV": 2.54, "covalent_groups_of_non_metals_per_formula_unit": {"C7H11N2": 1, "C6H4NO2": 1}, "dimensions_of_bonding": 0, "is_polar": false, "nearest_neighbours_Å": {"N–H": 1.03, "H–C": 1.08, "C–O": 1.22, "N–C": 1.33, "Sn–O": 2.12, "Sn–Cl": 2.4}, "neighbours": {"N1": "1 H at 1.03 Å and 2 C at 1.35 Å (C–N–C 121°)", "N2": "2 C at 1.33 and 1.35 Å (121° apart) and 1 Sn at 2.23 Å", "N3": "3 C (1 at 1.34 and 2 at 1.45 Å)", "H1": "1 N at 1.03 Å, facing 1 O at 1.77 Å (N–H···O 176°)", "H2, H3, H4, H5, H6, H7, H8, H9, H10, H11, H12, H13, H14 and H15": "1 C at 1.08 to 1.09 Å", "Sn": "1 O at 2.12 Å, 1 N at 2.23 Å and 4 Cl (2 at 2.40, 1 at 2.42 and 1 at 2.45 Å) [SnONCl₄ octahedron, angles 75 to 102°]", "C1": "2 O at 1.22 and 1.31 Å (123° apart) and 1 C at 1.50 Å", "C2, C3 and C6": "1 H at 1.08 Å, 1 N at 1.33 to 1.35 Å and 1 C at 1.36 to 1.39 Å (N–C–C 121°)", "C4 and C8": "1 N at 1.34 to 1.35 Å and 2 C at 1.38 to 1.50 Å", "C5, C7, C9, C10 and C11": "1 H at 1.08 Å and 2 C at 1.36 to 1.42 Å (C–C–C 118 to 120°)", "C12 and C13": "3 H at 1.09 Å and 1 N at 1.45 Å", "O1": "1 C at 1.31 Å and 1 Sn at 2.12 Å (C–O–Sn 119°)", "O2": "1 C at 1.22 Å", "Cl1, Cl2, Cl3 and Cl4": "1 Sn at 2.40 to 2.45 Å"}, "lowest_mixture_of_other_formulas": [{"formula": "NH4Cl", "space_group": "P-43m", "share_of_atoms": 0.474, "formation_energy_eV_per_atom": -0.706, "structure_is_from": "the Materials Project"}, {"formula": "C", "share_of_atoms": 0.336}, {"formula": "SnCl2·2H2O", "space_group": "P2_1/c", "share_of_atoms": 0.118, "formation_energy_eV_per_atom": -1.137, "structure_is_from": "the Materials Project"}, {"formula": "SnO2", "space_group": "P4_2/mnm", "share_of_atoms": 0.04, "formation_energy_eV_per_atom": -1.953, "structure_is_from": "the Materials Project"}, {"formula": "CH4", "space_group": "I-43m", "share_of_atoms": 0.033, "formation_energy_eV_per_atom": -0.258, "structure_is_from": "the Materials Project"}], "energy_above_that_mixture_meV_per_atom": 200}, "structure": {"cell": {"a": 7.604, "b": 9.918, "c": 13.343, "alpha": 68.93, "beta": 83.81, "gamma": 67.56}, "sites": [["N", "2i", 0.1252, 0.0799, 0.1207], ["N", "2i", 0.1726, 0.67, 0.5684], ["N", "2i", 0.3727, 0.8598, 0.9041], ["H", "2i", 0.0691, 0.1331, 0.1766], ["H", "2i", 0.0794, 0.8813, 0.2174], ["H", "2i", 0.1733, 0.275, 0.0169], ["H", "2i", 0.2245, 0.5059, 0.4969], ["H", "2i", 0.2257, 0.7384, 0.0928], ["H", "2i", 0.2356, 0.7008, 0.9304], ["H", "2i", 0.3057, 0.9768, 0.4907], ["H", "2i", 0.3159, 0.1566, 0.881], ["H", "2i", 0.3354, 0.0083, 0.7417], ["H", "2i", 0.409, 0.6253, 0.3496], ["H", "2i", 0.4456, 0.6681, 0.8563], ["H", "2i", 0.4604, 0.8591, 0.3498], ["H", "2i", 0.4611, 0.622, 0.997], ["H", "2i", 0.4856, -0.0082, 0.1823], ["H", "2i", 0.4446, 0.1524, 0.2226], ["Sn", "2i", 0.027, 0.5675, 0.7129], ["C", "2i", 0.0984, 0.8615, 0.6545], ["C", "2i", 0.1382, 0.9325, 0.1423], ["C", "2i", 0.1905, 0.1569, 0.0285], ["C", "2i", 0.1916, 0.8001, 0.5669], ["C", "2i", 0.2193, 0.856, 0.0722], ["C", "2i", 0.2463, 0.6099, 0.4918], ["C", "2i", 0.2717, 0.0879, 0.9545], ["C", "2i", 0.2912, 0.9321, 0.9742], ["C", "2i", 0.2928, 0.8728, 0.4887], ["C", "2i", 0.3489, 0.6773, 0.4104], ["C", "2i", 0.3749, 0.8084, 0.4101], ["C", "2i", 0.3785, 0.7041, 0.9233], ["C", "2i", 0.4477, 0.9363, 0.8043], ["O", "2i", 0.0108, 0.7794, 0.7243], ["O", "2i", 0.1036, 0.9811, 0.6582], ["Cl", "2i", 0.086, 0.3363, 0.6739], ["Cl", "2i", 0.1367, 0.4804, 0.1217], ["Cl", "2i", 0.2703, 0.2942, 0.3914], ["Cl", "2i", 0.3378, 0.4469, 0.8067]], "relaxed_in": "r²SCAN+rVV10", "before_relaxation": {"source": "a measured one from the Crystallography Open Database", "space_group": "P-1", "cell": {"a": 7.666, "b": 9.895, "c": 13.572, "alpha": 69.48, "beta": 83.16, "gamma": 67.9}, "sites": [["N", "2i", 0.123, 0.087, 0.1185], ["N", "2i", 0.1731, 0.6682, 0.5693], ["N", "2i", 0.3688, 0.8591, 0.9072], ["H", "2i", 0.074, 0.13, 0.1665], ["H", "2i", 0.0927, 0.8883, 0.207], ["H", "2i", 0.1745, 0.2657, 0.0117], ["H", "2i", 0.2256, 0.5181, 0.4934], ["H", "2i", 0.2304, 0.7546, 0.0922], ["H", "2i", 0.2585, 0.6933, 0.939], ["H", "2i", 0.309, 0.9618, 0.4878], ["H", "2i", 0.3102, 0.1444, 0.89], ["H", "2i", 0.3327, 0.0118, 0.7599], ["H", "2i", 0.3976, 0.6306, 0.3588], ["H", "2i", 0.4454, 0.6647, 0.8704], ["H", "2i", 0.4455, 0.85, 0.3572], ["H", "2i", 0.4601, 0.6329, 0.9937], ["H", "2i", 0.4843, 0.0107, 0.1814], ["H", "2i", 0.4836, 0.1408, 0.2259], ["Sn", "2i", 0.0283, 0.5688, 0.7121], ["C", "2i", 0.1023, 0.8611, 0.6542], ["C", "2i", 0.1389, 0.9385, 0.1419], ["C", "2i", 0.1865, 0.1614, 0.0266], ["C", "2i", 0.1943, 0.7986, 0.567], ["C", "2i", 0.2198, 0.8592, 0.0741], ["C", "2i", 0.2448, 0.6078, 0.4927], ["C", "2i", 0.2676, 0.0896, 0.9547], ["C", "2i", 0.2888, 0.9335, 0.9758], ["C", "2i", 0.2945, 0.8702, 0.4886], ["C", "2i", 0.3465, 0.6746, 0.4126], ["C", "2i", 0.3732, 0.8048, 0.4111], ["C", "2i", 0.3845, 0.6993, 0.9294], ["C", "2i", 0.4392, 0.9362, 0.8066], ["O", "2i", 0.0159, 0.7786, 0.724], ["O", "2i", 0.1083, 0.9801, 0.6572], ["Cl", "2i", 0.0809, 0.3396, 0.6746], ["Cl", "2i", 0.1307, 0.478, 0.1252], ["Cl", "2i", 0.2627, 0.2958, 0.3864], ["Cl", "2i", 0.3336, 0.4509, 0.7999]]}}, "measured": ["Measured at 100 K: a = 7.666 Å, b = 9.895 Å, c = 13.572 Å, α = 69.48°, β = 83.16° and γ = 67.90° (Najafi et al., Acta Crystallographica E, 2012; COD 2234932). The relaxed volume is 2.9% smaller. In the measured cell, the relaxed fractional coordinates put every atom but H within 0.10 Å of its measured place, and every H within 0.28 Å. A measured place of H is often rough, above all where it was found with X-rays, which hardly see H and put it too near the atom that it is bonded to."], "notes_on_the_results": {"notes": ["DFT reaches this structure both by itself and after a learned potential has taken the relaxation's first steps. No distortion of lower symmetry was looked for, except any that an order of spins or orbitals brings, so the crystal may be unstable against one.", "The strongest bonds, judged by their lengths, form separate C₇H₁₁N₂ and SnC₆O₂NH₄Cl₄ groups, and the shortest contact between those is H–O at 1.77 Å. Between atoms other than H it is N–O at 2.79 Å.", "The formation energy is relative to N₂ molecules, H₂ molecules, grey Sn, graphite, O₂ molecules and Cl₂ molecules.", "No moments survive from a start with parallel spins.", "The band gap is direct, at Γ."]}, "run_times": {"relaxation_and_ground_state": ["The learned potential PET-MAD, first guess at the structure, which DFT may not use (76 atoms): 67 s on 4 vCPUs (AMD EPYC).", "r²SCAN+rVV10 single point, 3 runs (76 atoms): from 7 s (8 k-points) to 11 s (12 k-points, spin-polarised) on 16 vCPUs (AMD EPYC), summing to 29 s.", "r²SCAN+rVV10 relaxation, 4 runs (76 atoms): from 26 s (8 k-points, 12 steps) to 89 s (12 k-points, 13 steps) on 16 vCPUs, summing to 3.6 min.", "r²SCAN+rVV10 single point with band energies, 2 runs (76 atoms, 18 k-points): 25 s (bands at 17 k-points) and 75 s (bands at 64 k-points) on 16 vCPUs.", "r²SCAN+rVV10+SOC single point with band energies (76 atoms, 8 k-points, bands at 11 k-points): 23 s on 16 vCPUs (AMD EPYC).", "Together these used 1.7 vCPU-hours."]}}